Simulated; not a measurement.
{"formula": "Cu2HgSiSe3S", "space_group": "Cm", "property": "piezoelectric response", "method": {"name": "r²SCAN, from the Berry phases and stresses of strained cells, the Born charges and the vibrations at Γ, at 0 K", "program": "dft", "known_error": "In our tests of r²SCAN on three crystals like wurtzite, d₃₃ was 2 to 20% from the measured one, and a soft crystal's coefficients, or those whose electrons' and atoms' parts largely cancel, can be much further off."}, "notes": ["The coefficients are the independent ones of one domain, in Voigt's notation, with x along a and y in the plane of a and b. e is for a held strain, and d for a free crystal.", "The values leave out spin–orbit coupling.", "The remaining notes are on the crystal's structure and ground state.", "r²SCAN puts Cu's and Ag's filled d levels too high, so such a compound's gap is typically 0.6 to 1.1 eV too narrow, and can close."], "structure": {"cell": {"a": 8.026, "b": 8.051, "c": 6.669, "beta": 126.51}, "sites": [["Cu", "4b", 0, 0.2351, 0], ["Hg", "2a", 0.501, 0, 0.4883], ["Si", "2a", 1.0006, 0, 0.4774], ["Se", "2a", 0.6435, 0, 0.2122], ["Se", "4b", 0.1289, 0.2204, 0.7511], ["S", "2a", 0.0912, 0, 0.2314]], "relaxed_in": "r²SCAN", "starting_structure": "a calculated one from the Open Quantum Materials Database"}, "values": {"largest_longitudinal_e_C_per_m2": 0.43, "largest_longitudinal_d_pC_per_N": 5.9, "largest_shear_d_pC_per_N": 14.5, "size_of_hydrostatic_d_pC_per_N": 2.0, "largest_longitudinal_g_mV_m_per_N": 40.9, "largest_thickness_coupling_k2_percent": 1.2, "largest_shear_thickness_coupling_k2_percent": 4.6, "largest_clamped_film_e31f_C_per_m2": 0.6, "largest_harvesting_figure_GPa": 2.6, "e_C_per_m2": {"e11": 0.18, "e12": 0.03, "e13": 0.05, "e15": -0.5, "e24": 0.4, "e26": -0.01, "e31": 0.15, "e32": 0.14, "e33": 0.07, "e35": -0.02}, "d_pC_per_N": {"d11": 2.3, "d12": 0.1, "d13": -1.3, "d15": -14.1, "d24": 11.5, "d26": 0.1, "d31": 1.5, "d32": 1.1, "d33": -1.0, "d35": -0.6}, "elastic_constants_GPa": {"C11": 109, "C12": 37.3, "C13": 58.4, "C22": 121, "C23": 57.8, "C33": 86.2, "C44": 34.9, "C55": 35.8, "C66": 17.3, "C15": -0.3, "C25": -0.7, "C35": -1.7, "C46": -0.7}}, "ground_state": {"method": "r²SCAN", "program": "dft", "energy_above_hull_meV_per_atom": 11, "magnetic_order": "none"}, "notes_on_the_results": {"notes": ["The longitudinal e is largest in size along (x, y, z) = (−0.88, 0.00, 0.48), at −0.43 C/m². Of that, +0.81 comes from the electrons with the atoms held, and −1.24 from the atoms' shifts.", "A plate's most nearly longitudinal thickness vibration has a coupling k² of up to 1.2%, with the plate's normal along (x, y, z) = (−0.89, 0.00, 0.46). Along it, the static permittivity with the cell held is 16.0, and the stiffness against stretching is 116 GPa. A shear thickness vibration's k² is up to 4.6%, with the normal along (x, y, z) = (0.99, 0.00, 0.12). Its motion is along (x, y, z) = (−0.14, 0.00, 0.99), with an e of 0.50 C/m² in size and a stiffness at zero field of 34.5 GPa. The static permittivity along that normal is 17.4.", "In a film that its substrate holds in the plane, the transverse coefficient e₃₁,f, which is the charge on its faces for a stretch in the plane, is up to 0.60 C/m² in size, with the film's normal along (x, y, z) = (0.70, 0.00, 0.71). With that normal, e₃₁,f is +0.60 C/m² for a stretch along (x, y, z) = (0.71, 0.00, −0.70), against +0.26 for one across that. Of the +0.60, −0.54 comes from the electrons with the atoms held, and +1.14 from the atoms' shifts. The harvesting figure e₃₁,f²/ε is up to 2.6 GPa, with the normal along (x, y, z) = (0.69, 0.00, 0.73), where the film's relative permittivity is 15.4.", "In size, the largest longitudinal d is 5.9 pC/N, along (x, y, z) = (−0.87, 0.00, 0.49). The largest voltage coefficient g of a plate with electrodes on its faces, which is d over the free crystal's permittivity, both along its normal, is 40.9 mV m/N, along (x, y, z) = (−0.83, 0.00, 0.55). The largest shear coefficient of any cut is 14.5 pC/N in size, with the field along (x, y, z) = (0.99, 0.00, 0.12), and the shear in a plane that contains the field. The hydrostatic coefficient, which is the polarisation that an equal pressure on all sides gives, is 2.0 pC/N in size."]}, "run_times": {"this_property": ["r²SCAN DFPT Γ-point phonons, permittivity and Born charges with their ground state (8 atoms, 245 k-points, further k-points of its own for the field's response): 2.6 min on 16 vCPUs (AMD EPYC).", "r²SCAN single point with Berry-phase polarisation, 9 runs (8 atoms, 448 k-points): 36 to 65 s each on 16 vCPUs (AMD EPYC), summing to 7.1 min.", "Together these used 2.6 vCPU-hours."]}}